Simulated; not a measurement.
{"formula": "La3Ti2O4N3", "space_group": "I-4m2", "property": "Bader charges", "method": {"name": "r²SCAN, with Bader's analysis of the density", "program": "our DFT code", "known_error": "In our tests on over 100 crystals, our DFT code's and VASP's mean charges of an element differed by 0.01 e in the median, and by about 0.3 e at most, in perchlorates, where our DFT code's match a calculation with all the electrons."}, "notes": ["Sites are numbered by element in the order of the structure's list, and are given only where an element's atoms differ by 0.05 e or more.", "A Bader charge is not an oxidation state: in a salt it's usually smaller, and in an alloy it also counts how the atoms share the space.", "Our own script averages the atoms' charges, and gives any maximum of the density on a bond between two like atoms of a non-metal or metalloid to those atoms.", "The remaining notes are on the crystal's structure and ground state.", "The gap in r²SCAN is typically 20 to 30% too narrow, by our tests."], "structure": {"cell": {"a": 3.929, "c": 20.71}, "sites": [["La", "2a", 0, 0, 0], ["La", "4e", 0, 0, 0.182], ["Ti", "4e", 0, 0, 0.4072], ["O", "4e", 0, 0, 0.2958], ["O", "4f", 0, 0.5, 0.1043], ["N", "2b", 0, 0, 0.5], ["N", "4f", 0, 0.5, 0.5995]], "relaxed_in": "r²SCAN", "starting_structure": "a calculated one from the Materials Project"}, "values": {"mean_charges_e": {"La": 2.04, "Ti": 2.15, "O": -1.38, "N": -1.64}, "charges_of_unlike_sites_e": {"La1": 2.0, "La2": 2.06, "O1": -1.41, "O2": -1.34}, "mean_basin_volumes_Å3": {"La": 18.3, "Ti": 7.0, "O": 13.0, "N": 12.9}}, "ground_state": {"method": "r²SCAN", "program": "our DFT code", "energy_above_hull_meV_per_atom": 30, "magnetic_order": "none"}, "run_times": {"this_property": ["Our DFT code, r²SCAN single point with Bader charges (12 atoms, 256 k-points): 19 s on 4 vCPUs (AMD EPYC)."]}}